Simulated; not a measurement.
{"property": "adsorption energy", "adsorbate": "Hhfac", "adsorbate_name": "hexafluoroacetylacetone (enol)", "adsorbate_formula": "C5H2F6O2", "surface": "bare monoclinic HfO₂(-111)", "series": ["Adsorption of the β-diketones on bare monoclinic HfO₂(-111), changing the end groups", "Adsorption of Hhfac on bare oxides, changing the oxide", "Adsorption of Hhfac on monoclinic HfO₂(-111), changing how the surface is ended"], "definition": "The energy of the slab with one adsorbate, less those of the relaxed clean slab and the free adsorbate, so that a negative one means binding. It has no zero-point, thermal or spin–orbit term.", "method": "Plane-wave PAW DFT, with a dipole correction and Gaussian smearing of 0.01 eV, extrapolated to none. r²SCAN+rVV10 relaxed the slabs at a cutoff of 570 eV with the Γ point. rev-vdW-DF2, RPBE-D3, HSE06-D3 and ωB97M-V are self-consistent single points on those structures, at 510 eV (570 for ωB97M-V). D3 is the dftd3 library's, with zero damping for RPBE and Becke–Johnson damping for HSE06. The free adsorbate is in a box, at Γ, relaxed from a conformer that the learned potential OrbMol chose. The DFT code's cutoffs are the middle of a smooth edge, and its single points have its search for lower electronic states. The slab's runs have no spin, and that with the adsorbate was tested for a magnetic state.", "slab": "The slab was cut from the bulk crystal, with 3 trilayers, of which the lowest is held. Its back is bare and relaxed. Its cell has 72 O and 36 Hf, and one adsorbate on one side, which is 0.76 per nm².", "search": "The learned potential PET-MAD with D3 and another learned potential proposed poses from 240 starts and 48 further moves. DFT took a few steps in 13 trials, and went on to relax 6. The search was for the whole molecule, and didn't look for its reactions, whose products may lie much lower. Starts were put in contact, so a barrier may lie between the gas and a structure here.", "known_errors": "Against 25 measured energies of small molecules on bare MgO, TiO₂ and ZnO, r²SCAN+rVV10 passed our check. It missed them by 0.12 eV on average (20% of their mean), always binding too strongly, and changes between like cases by 0.08 eV (23%). The other methods' errors in the energies were 9% in rev-vdW-DF2, 17% in RPBE-D3, 24% in HSE06-D3 and 19% in ωB97M-V. None of those adsorbates had F, so this case counts as unchecked. In 76 adsorptions of molecules on silicon and, less often, its oxide and nitride, mostly weak ones, the mean differences from our values corrected to CCSD(T) were 8% (0.05 eV) for r²SCAN+rVV10, 10% for rev-vdW-DF2, 12% for ωB97M-V, 15% for RPBE-D3 and 17% for HSE06-D3. In 70 random cases, two searches that were at least as thorough as this one differed by over 0.05 eV in five (by up to 1.2 eV, or about 50%), and in a sixth only one of them found a minimum with the molecule whole. So a lower structure is missed in a few per cent or more. In 25 cases, 1.3 to 2 times the area moved the energy by 0.02 eV on average (1%), and 0.19 at most. In 27 cases on nine crystalline faces, a slab half as thick again moved it by 0.01 eV on average (1%) and 0.08 at most, but on rutile TiO₂(110) the thickness moved it by up to 0.3 eV (12%).", "adsorption_energy_eV": {"r²SCAN+rVV10": -2.56, "rev-vdW-DF2": -1.95, "RPBE-D3": -1.42, "HSE06-D3": -2.48, "ωB97M-V": -2.8}, "agreement": "The 5 functionals agree on the sign. They span 1.38 eV, or 54% of r²SCAN+rVV10's value.", "lower_product_from_another_start": {"about": "So in r²SCAN+rVV10 the whole adsorbate is at best metastable. The barrier to this wasn't calculated and may be high, and other products may lie lower.", "binding": "It is split into C5HF6O2 (bonded to the surface's Hf) and H (bonded to the surface's O). Within the adsorbate 1 O–H bond opened.", "energy_from_the_same_zero_eV": {"r²SCAN+rVV10": -2.99, "rev-vdW-DF2": -2.4, "RPBE-D3": -2.03, "HSE06-D3": -2.8, "ωB97M-V": -3.09}}, "log10_of_the_desorption_rate_per_s": {"about": "Only an estimate, which takes the binding energy for the barrier. Its prefactor of 1e16 per second is assumed, and could be off by two or three powers of ten. Each 0.1 eV of error in the energy is about another, and r²SCAN+rVV10 mostly binds too strongly, so the true rate is probably higher, and may lie outside the range. A reaction may come first.", "150 °C": {"r²SCAN+rVV10": -14, "range_over_the_functionals": [-17, -1]}, "300 °C": {"r²SCAN+rVV10": -7, "range_over_the_functionals": [-9, 4]}}, "in_r²SCAN+rVV10": {"geometry": {"about": "A bond here is a distance within 0.4 Å of the sum of two covalent radii, or 0.3 Å with H.", "binding": "2 of its O are each bonded to 1 Hf of the surface; 1 of its C is bonded to 1 O of the surface; 1 of its F is bonded to 1 Hf of the surface.", "bonds_to_the_surface": {"adsorbate O (which had bonds to 1 C) to surface Hf (which had bonds to 6 O)": {"ang": [2.09], "bond_index_ICOBI": [0.57]}, "adsorbate C (which had bonds to 2 C and 1 O) to surface O (which had bonds to 2 Hf)": {"ang": [1.37], "bond_index_ICOBI": [0.99]}, "adsorbate O (which had bonds to 1 C and 1 H) to surface Hf (which had bonds to 6 O)": {"ang": [2.41], "bond_index_ICOBI": [0.28]}, "adsorbate F (which had bonds to 1 C) to surface Hf (which had bonds to 6 O)": {"ang": [2.71], "bond_index_ICOBI": [0.09]}}, "height_of_its_lowest_O_over_the_outermost_O_ang": 0.73, "its_most_changed_bonds_free_and_adsorbed_ang": {"C–O": [[1.307, 1.469], [1.233, 1.296]], "C–C": [[1.363, 1.491], [1.428, 1.35], [1.518, 1.554], [1.541, 1.533]], "C–F": [[1.324, 1.389], [1.345, 1.33], [1.345, 1.334], [1.338, 1.345]]}, "largest_move_in_the_slab_but_for_H_ang": {"O": 0.33}, "shortest_distance_to_its_periodic_images_ang": 6.22}, "parts_of_the_energy_eV": {"straining_the_slab": 1.76, "straining_the_adsorbate": 3.13, "between_its_periodic_images_without_the_slab": 0.0, "joining_the_two_in_those_shapes": -7.45}, "rVV10's_term_within_the_whole_eV": -0.71, "bader_charges_e": {"net_on_the_adsorbate's_atoms": -0.24, "at_its_closest_bonds_before_and_after": {"adsorbate O (which had bonds to 1 C)": [-1.15, -1.28], "adsorbate C (which had bonds to 2 C and 1 O)": [0.7, 1.08], "surface O (which had bonds to 2 Hf)": [-1.25, -1.28], "adsorbate O (which had bonds to 1 C and 1 H)": [-1.16, -1.12]}}, "dipole_of_the_free_adsorbate_debye": 0.79, "shift_of_the_vacuum_level_on_adsorption_eV": -0.05, "other_relaxed_structures": [{"binding": "2 of its O are each bonded to 1 Hf of the surface; 1 of its C is bonded to 1 O of the surface; 2 of its F are each bonded to 1 Hf of the surface.", "closest_bonds": ["adsorbate O (which had bonds to 1 C) to surface Hf (which had bonds to 6 O), 2.15 Å", "adsorbate O (which had bonds to 1 C and 1 H) to surface Hf (which had bonds to 6 O), 2.32 Å"], "energy_from_the_same_zero_eV": -2.53}, {"binding": "2 of its O are each bonded to 1 Hf of the surface; 1 of its C is bonded to 1 O of the surface; 1 of its C is bonded to 1 Hf of the surface.", "closest_bonds": ["adsorbate O (which had bonds to 1 C and 1 H) to surface Hf (which had bonds to 6 O), 2.25 Å", "adsorbate O (which had bonds to 1 C) to surface Hf (which had bonds to 6 O), 2.28 Å"], "energy_from_the_same_zero_eV": -2.48}], "structure": {"about": "In Å, from the slab's nearest atom, with z along the outward normal.", "cell_ang": [[11.87, 0.0, 0.0], [-4.945, 11.033, 0.0], [0.0, 0.0, 30.0]], "adsorbate": ["O 1.33 2.77 0.72", "C 1.74 1.90 1.58", "C 1.09 0.79 2.01", "C -0.11 0.20 1.35", "O -1.35 0.99 1.42", "C -0.41 -1.14 2.07", "F -0.59 -0.96 3.38", "F 0.62 -1.99 1.90", "F -1.51 -1.75 1.59", "C 3.15 2.10 2.13", "F 3.26 1.78 3.42", "F 4.04 1.26 1.48", "F 3.60 3.35 1.98", "H 1.56 0.20 2.78", "H -1.18 1.82 1.87"], "nearest_atoms_of_the_slab": ["O 0.00 0.00 0.00", "Hf 1.54 3.09 -1.34", "Hf -1.75 0.95 -0.96", "O -2.85 -0.96 -0.60", "O -0.48 2.51 -1.27", "Hf 4.04 0.66 -1.17", "O 3.58 2.68 -0.80", "O 0.39 4.88 -1.15", "O -2.82 2.82 -0.46", "O -0.20 -2.44 -1.13", "Hf -2.24 -3.01 -1.18", "O 2.82 -0.93 -0.50", "O 1.95 1.09 -1.94", "O 6.14 3.73 -0.04", "Hf 4.62 4.59 -0.96", "O 6.06 1.22 -1.22", "Hf 1.08 -0.88 -1.61", "O 5.27 -1.10 -0.92", "O 2.72 4.68 -2.14", "Hf -1.60 4.32 -1.24", "O -0.73 0.01 -2.45"]}}, "orbital_levels_from_the_vacuum_eV": {"about": "A thin slab's edges differ from a thick crystal's, and may be those of either face. An empty level within 1.2 eV of the vacuum is left out.", "r²SCAN+rVV10": {"clean_slab_over_the_whole_zone": {"highest_filled": -6.84, "lowest_empty": -2.36}, "free_adsorbate": {"highest_filled": -7.6, "lowest_empty": -3.84}, "clean_slab_on_the_mesh": {"highest_filled": -6.86, "lowest_empty": -2.3}, "with_the_adsorbate_on_the_mesh": {"highest_filled": -6.59, "lowest_empty": -2.33, "shares_of_those_on_the_adsorbate": [0.85, 0.58]}}, "HSE06": {"clean_slab_over_the_whole_zone": {"highest_filled": -7.52, "lowest_empty": -1.91}, "free_adsorbate": {"highest_filled": -8.16, "lowest_empty": -3.49}, "with_the_adsorbate_on_the_mesh": {"highest_filled": -7.14, "lowest_empty": -1.93, "shares_of_those_on_the_adsorbate": [0.88, 0.62]}}}, "runs_below": "They are those on the slab with its adsorbate, and any that ran out of memory. The references' had like inputs, and are left out with their warnings. The first steps were stopped after six on purpose, which the DFT code can call a failure.", "run_times": ["relaxations with a learned potential, and not DFT (123 atoms): 53 s on one shared H100.", "search for poses with the learned potential PET-MAD-S 1.6.0 and D3 (123 atoms): 1,721 s on 16 vCPUs (AMD EPYC).", "r²SCAN+rVV10 first steps from several poses in the DFT code, 4 runs (123 atoms): 299 to 541 s each on 8 vCPUs (AMD EPYC).", "r²SCAN+rVV10 relaxation, 6 runs (123 atoms): 144 to 608 s each on 8 vCPUs (AMD EPYC).", "run in the DFT code that needed more memory, 4 runs: 229 to 289 s each on 8 vCPUs (AMD EPYC).", "r²SCAN+rVV10 single point, 4 runs (123 atoms): 353 to 523 s each on 16 vCPUs (AMD EPYC).", "rev-vdW-DF2 and RPBE single points, 2 runs (123 atoms): 86 to 87 s each on 8 vCPUs (AMD EPYC).", "HSE06 single point, 2 runs (123 atoms): 18 to 27 s each on one H200.", "ωB97M-V single point, 2 runs (123 atoms): 42 to 43 s each on one H200."]}